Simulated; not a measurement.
{"formula": "YFeO3", "space_group": "Pnma", "property": "relaxed structure and ground state", "method": {"name": "B3LYP", "program": "dft", "in_general": "The crystal is relaxed with density functional theory in a plane-wave PAW code, using B3LYP, a hybrid functional that was fitted to molecules, with a fifth of exact exchange, with spin. DFT starts from a learned potential's guess (PET-MAD or PET-OMat) where that lies near the starting structure, and from the starting structure too where the guess goes far. A few collinear magnetic orders are tried wherever a moment survives, and the relaxation keeps the starting symmetry unless such an order lowers it. All this is at 0 K, for perfectly ordered crystals, without zero-point energy, spin–orbit coupling, a Hubbard U or long-range dispersion forces. Here r²SCAN relaxes each crystal first and searches its magnetic orders. B3LYP then relaxes it again on a coarser k-mesh, and its energy is corrected to the usual mesh by the change that r²SCAN shows between the two. In HSE06, where we tested it, that leaves an error of about 2 meV per atom in an insulator, and up to 20 in a metal. Where both functionals give a crystal no moments and a gap of over 0.15 eV, and r²SCAN shows that the coarser mesh displaces its structure, that is corrected in the same way."}, "structure": {"cell": {"a": 5.629, "b": 7.686, "c": 5.319}, "sites": [["Y", "4c", 0.0683, 0.25, 0.481], ["Fe", "4a", 0, 0, 0], ["O", "4c", 0.4575, 0.25, 0.6145], ["O", "8d", 0.1959, 0.5591, 0.6945]], "relaxed_in": "B3LYP", "starting_structure": "a measured one from the Crystallography Open Database", "before_relaxation": {"space_group": "Pnma", "cell": {"a": 5.588, "b": 7.595, "c": 5.274}, "sites": [["Y", "4c", 0.0685, 0.25, 0.4821], ["Fe", "4a", 0, 0, 0], ["O", "4c", 0.4603, 0.25, 0.6104], ["O", "8d", 0.1954, 0.5567, 0.6922]]}}, "values": {"volume_Å3_per_atom": 11.51, "density_g_per_cm3": 5.56, "formation_energy_eV_per_atom": -2.866, "band_gap_eV": 3.54, "least_direct_gap_eV": 3.54, "magnetic_order": "antiferromagnetic", "net_spin_moment_μB_per_formula_unit": 0.0, "largest_atomic_spin_moment_μB": 3.92}, "measured": ["Measured at an unlisted temperature: a = 5.588 Å, b = 7.595 Å and c = 5.274 Å (Acta Crystallographica B, 1995; COD 2101386). The relaxed volume is 2.8% larger. In the measured cell, the relaxed fractional coordinates put every atom within 0.03 Å of its measured place."], "notes_on_the_results": {"notes": ["Relaxed YFeO₃: space group Pnma, 20 atoms in the primitive cell, 11.51 Å³ per atom, 5.56 g/cm³", "Neighbours: Y has 8 O at 2.24 to 2.73 Å [1 more O at 3.23 Å]. Fe has 6 O (2 at 2.02, 2 at 2.03 and 2 at 2.05 Å) [FeO₆ octahedron]. O1 has 2 Fe at 2.03 Å (142° apart) and 2 Y at 2.24 and 2.30 Å. O2 has 2 Fe at 2.02 and 2.05 Å (144° apart) and 3 Y (1 at 2.29, 1 at 2.50 and 1 at 2.73 Å). The shortest Y–Fe distance is 3.10 Å, Y–Y 3.74 Å and Fe–Fe 3.84 Å.", "Formation energy: −2.866 eV per atom, from hcp Y (space group P6_3/mmc, antiferromagnetic in the lowest state that our search found in B3LYP, unlike the real metal), ferromagnetic bcc Fe (space group Im-3m) and O₂ molecules.", "Magnetism: antiferromagnetic, with no net moment. Spins are opposed in all of the Fe–Fe pairs at 3.84 Å and in all at 3.87 Å. The spins form alternating (110) layers, 2.3 Å apart. The pairs that O bridges at over 140° are Fe–O–Fe at 3.84 Å (142°) and 3.87 Å (144°), all opposed. The moments within atomic spheres, whose radii are about 0.4 of each atom's shortest bond and so grow with it, are Fe ±3.92 μB. r²SCAN searched the magnetic orders from 18 collinear starts, and its best with opposed spins was then relaxed in B3LYP, as were parallel spins. In B3LYP it lies 206 meV per Fe below them. In r²SCAN itself, the best order with opposed spins lies 279 meV per Fe below parallel spins.", "r²SCAN had relaxed the crystal to 11.21 Å³ per atom.", "Band gap (B3LYP): 3.54 eV, direct, at the zone-boundary point k = (0, 0.5, 0.5). On this structure r²SCAN's gap is 1.71 eV, and direct. Here k is in the reciprocal axes of the conventional cell."]}, "run_times": {"this_calculation": ["r²SCAN single point, 7 runs (20 atoms): from 6 s (72 k-points, light settings) to 44 s (64 k-points, spin-polarised, light settings) on 4 vCPUs, summing to 2.3 min.", "r²SCAN single point, 21 runs (spin-polarised): from 9 s (20 atoms, 72 k-points, light settings) to 49 s (20 atoms, 180 k-points) on 16 vCPUs, summing to 7.8 min.", "r²SCAN relaxation, 2 runs (20 atoms, spin-polarised): 42 s (36 k-points, 8 steps) and 63 s (90 k-points, 7 steps) on 16 vCPUs (AMD EPYC).", "B3LYP single point, 5 runs (20 atoms, spin-polarised): from 78 s (32 k-points) to 2.5 min (24 k-points) on 16 vCPUs, summing to 8.5 min.", "PBEsol+U single point, 2 runs (20 atoms, 18 k-points, spin-polarised): 7 s each on 4 vCPUs (AMD EPYC).", "B3LYP relaxation, 2 runs (20 atoms, 24 k-points, spin-polarised, 6 steps): 5.5 to 8.8 min each on 16 vCPUs (AMD EPYC).", "r²SCAN single point with band energies, 2 runs (20 atoms, 180 k-points, spin-polarised): 19 s (bands at 5 k-points) and 34 s (bands at 101 k-points) on 16 vCPUs (AMD EPYC).", "Together these used 9.0 vCPU-hours."]}}